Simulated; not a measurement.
{"material": "amorphous Ta₄₅Te₅₅ oxide", "nominal_atomic_percent": {"O": 68.99, "Ta": 13.95, "Te": 17.05}, "how_its_cells_were_made": "The learned potential PET-MAD-S 1.6 cooled 6 melts of about 100 atoms (starting temperature 3700 to 4400 K) at 82 to 97 K/ps, with its pressure corrected to DFT's, to 45% of their starting temperature, and then to 300 K in a few ps. VASP, in r²SCAN+rVV10 without spin, then relaxed each glass's atoms and volume at 0 K. Springs kept the hot anions from pairing. So fast a quench leaves more disorder than a real glass has, and the composition may really crystallise or unmix.", "cell": "Number 3 of 6. One cell's values scatter about the glass's.", "atoms_in_the_cell": {"O": 69, "Ta": 14, "Te": 17}, "structure": {"method": "A learned potential's quench, last relaxed in r²SCAN+rVV10 by our DFT code.", "cubic_cell_side_angstrom": 11.735, "positions_angstrom": {"O": [[2.15, 1.48, 8.81], [11.63, 0.45, 9.01], [5.75, 5.49, 11.11], [3.84, 0.57, 5.29], [6.61, 8.75, 3.29], [2.26, 5.44, 5.71], [6.71, 9.43, 0.33], [1.25, 9.36, 2.83], [4.54, 1.65, 0.92], [2.77, 3.96, 8.06], [2.41, 6.59, 8.26], [9.78, 4.37, 0.59], [1.01, 6.9, 1.46], [10.19, 6.82, 10.44], [7.07, 4.33, 5.22], [1.2, 7.53, 10.4], [9.7, 1.89, 1.67], [11.71, 9.33, 0.39], [9.96, 11.44, 4.98], [8.62, 1.64, 9.58], [7.16, 6.77, 1.33], [4.62, 1.91, 7.36], [10.1, 2.23, 7.01], [11.42, 6.81, 3.63], [1.96, 10.52, 10.56], [8.56, 10.67, 2.78], [7.46, 10.06, 9.43], [4.35, 7.29, 6.47], [2.99, 9.01, 0.66], [7.22, 7.34, 10.26], [3.14, 9.63, 8.28], [0.12, 0.85, 0.14], [0.51, 8.69, 5.33], [3.49, 9.55, 5.51], [4.67, 4.4, 6.01], [9.47, 8.82, 5.12], [4.41, 10.52, 3.09], [11.06, 6.77, 7.07], [8.07, 6.29, 3.79], [0.17, 5.25, 9.08], [0.29, 3.43, 1.54], [5.8, 2.12, 4.65], [4.71, 10.71, 10.44], [9.11, 2.5, 4.6], [11.25, 11.56, 2.59], [8.3, 4.74, 10.41], [5.27, 10.99, 7.16], [2.23, 2.52, 11.13], [1.92, 1.4, 2.04], [3.37, 3.27, 3.96], [9.71, 4.43, 8.42], [11.29, 10.15, 7.33], [0.09, 5.38, 11.61], [9.63, 4.94, 5.86], [10.28, 4.61, 3.19], [11.2, 3.07, 10.24], [6.96, 3.66, 8.46], [7.75, 3.77, 2.55], [6.61, 8.84, 6.69], [11.64, 2.08, 3.94], [6.52, 11.25, 4.8], [7.46, 6.45, 8.01], [1.41, 4.93, 3.2], [4.94, 5.41, 8.59], [7.34, 1.32, 7.01], [9.19, 8.6, 7.86], [0.5, 0.83, 6.23], [5.36, 8.46, 8.8], [10.19, 6.84, 1.39]], "Ta": [[5.7, 0.78, 6.14], [10.52, 1.45, 5.32], [6.74, 5.33, 9.34], [0.64, 1.69, 10.31], [11.46, 7.46, 0.1], [11.55, 5.31, 2.0], [4.67, 9.14, 7.11], [11.66, 1.65, 1.97], [3.75, 5.66, 7.11], [8.42, 2.49, 8.07], [8.74, 4.36, 4.29], [10.21, 4.93, 10.39], [10.59, 8.56, 6.53], [7.37, 8.36, 8.32]], "Te": [[1.29, 7.72, 3.86], [3.72, 2.56, 8.85], [10.23, 10.22, 3.5], [6.45, 10.66, 3.03], [8.44, 3.09, 0.96], [1.8, 3.9, 4.72], [6.58, 10.85, 10.85], [1.8, 5.83, 9.86], [1.61, 10.21, 0.96], [5.42, 3.91, 4.35], [0.96, 11.41, 7.64], [11.05, 4.9, 7.12], [3.05, 10.95, 4.34], [5.96, 7.32, 11.67], [3.35, 9.27, 10.18], [3.09, 2.67, 1.19], [8.22, 7.7, 2.65]]}}, "density": {"method": "The volume that VASP's r²SCAN+rVV10 gave after the learned potential's quench.", "known_error": "It was 4% from the measured density (root mean square) in 45 oxide glasses and dense films.", "g_per_cm3": 5.97}, "thermal_conductivity": {"method": "Calculated by the harmonic theory of Allen and Feldman, in r²SCAN+rVV10 without spin, by our plane-wave PAW DFT code. That relaxed the cell's atoms again at its volume, to 0.003 eV/Å, and found its force constants by perturbation theory, at 500 eV and Γ. They were interpolated to 4×4×4 wavevectors, with the long-ranged forces of the Born charges. A mode's diffusivity sums its couplings to the others by the heat flux, and we gave that sum's delta function a Gaussian's standard deviation of 1 meV, which is four spacings of the lower half of the modes. The modes have Bose–Einstein statistics, and the structure is frozen at every temperature. Anharmonicity, the long free paths of sound waves, any electrons' heat and a film's interfaces are left out.", "known_error": "It usually reads low, and it failed its check on films. For about 55 bulk oxide glasses at room temperature, it gave a median 0.8 of the measured value, and 0.65 to 1.1 for eight in ten. About a quarter of those were measured as diffusivities, which we multiplied by our own heat capacities. For 19 oxide and nitride films the median was 0.8 too, but that range was 0.5 to 1.6, and it predicted the changes between one laboratory's films no better than assuming none. In–Zn and In–Ga–Zn oxides read 0.45 to 0.75, and no oxide of Hf or Zr could be checked. Other temperatures are nearly unchecked, and the cold values can be much lower still, as Si₃N₄'s was at 100 K.", "cautions": ["Some of these results are doubtful; see the notes after them."], "at_300_k_w_per_m_k": 0.459, "along_x_y_and_z_at_300_k_w_per_m_k": [0.439, 0.445, 0.493], "by_temperature_w_per_m_k": {"100 K": 0.258, "150 K": 0.335, "200 K": 0.389, "250 K": 0.429, "300 K": 0.459, "400 K": 0.498, "500 K": 0.52, "600 K": 0.534}, "notes_on_the_results": {"cautions": ["In this cell, some interpolated modes away from Γ are imaginary, and are left out."]}}, "dielectric_response": {"method": "Perturbation theory in r²SCAN+rVV10 by our DFT code, on a shifted 2×2×2 mesh, with the ions' part from the harmonic modes at Γ. One soft mode can dominate that part in a cell.", "known_error": "These weren't themselves checked against measurements. In 356 oxide cells both constants were a median 2% above those of a method in VASP, whose static constant erred by about 25% against measured oxides. That one was 1.6 to 1.8 times too high for five of nine films with much La or Zr, and only 0.4 to 0.6 of the four highest measured constants, those of Nb₂O₅, SrTa₂O₆, LaLuO₃ and a bismuth borate.", "electronic_dielectric_constant": 4.04, "static_dielectric_constant": 17.7, "mean_born_charges_e": {"O": -2.25, "Ta": 6.23, "Te": 4.01}}, "run_times": ["r²SCAN+rVV10 relaxation, perturbation theory with a field and Allen–Feldman sums in our DFT code (100 atoms): 734 s on 16 vCPUs (AMD EPYC)."]}